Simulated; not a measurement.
{"formula": "Nb6PtGe", "space_group": "Pm-3", "property": "plasma frequency and Fermi velocity", "method": {"name": "r²SCAN", "program": "The DFT code and BoltzTraP2 26.3.1", "known_error": "In our tests on 28 metals, its plasma frequencies missed the measured ones by 13% in the median and were mostly too high, most of all in the magnets Fe and FeSn, at 1.7 and 2.6 times the measured."}, "notes": ["BoltzTraP2 interpolated the bands from 589 irreducible k-points. The sums over the Fermi surface are at 300 K, without spin–orbit coupling. The plasma frequency is Drude's, unscreened. All electrons are taken to have one mean free path λ, which isn't calculated. Correlations that make electrons heavier are left out.", "These are the figures of the magnetic order that is given, and can change much with that order."], "caution": "The crystal's structure or ground state is in some doubt; see the notes after the results.", "values": {"plasma_frequency_eV": 3.08, "rms_fermi_velocity_1e5_m_per_s": 2.27, "resistivity_times_mean_free_path_1e-16_ohm_m2": 13.4, "spin_polarisation_of_current_percent": -22}, "structure": {"cell": {"a": 5.161}, "sites": [["Nb", "6f", 0.2485, 0, 0.5], ["Pt", "1a", 0, 0, 0], ["Ge", "1b", 0.5, 0.5, 0.5]], "relaxed_in": "r²SCAN", "starting_structure": "a calculated one from the Materials Project"}, "ground_state": {"method": "r²SCAN", "program": "dft", "energy_above_hull_meV_per_atom": 63, "magnetic_order": "ferromagnetic", "kind_of_order_is_decided_in_this_method": false}, "notes_on_the_results": {"notes": ["The mean plasma frequency is 1.92 eV for the majority spin and 2.40 eV for the minority spin, which add in squares. In these sums the two spins have 0.71 and 0.50 states per eV and atom, with root-mean-square velocities of 1.85 and 2.75 × 10⁵ m/s. With one relaxation time, the current's spin polarisation is 22%, in favour of the minority spin.", "The remaining notes are on the crystal's structure and ground state.", "The magnetic order is undecided, since the lowest states are too close to rank with confidence. DFT often gives a metal weak moments that the real one lacks, so this one's may not be real."]}, "run_times": {"this_property": ["r²SCAN single point with band energies, 7 runs (8 atoms, 686 k-points, spin-polarised): from 10 s (bands at 45 k-points) to 27 s (bands at 320 k-points) on 16 vCPUs (AMD EPYC), summing to 2.1 min.", "BoltzTraP2, band interpolation and Boltzmann transport, 4 runs (8 atoms, 12 bands): from 5 s (45 irreducible k-points) to 8 s (589 irreducible k-points) on 4 vCPUs (AMD EPYC), summing to 25 s.", "Together these used 36 vCPU-minutes."]}}